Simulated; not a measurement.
{"formula": "LaCuZn", "space_group": "P-62m", "property": "electric field gradients and quadrupole couplings", "method": {"name": "r²SCAN", "program": "dft", "known_error": "In our tests on 74 crystals, 83 quadrupole couplings of various elements lay typically 10% from the measured ones, and within 25% four times in five, though small ones can be far off."}, "notes": ["The gradients are for atoms at rest. Vzz is the tensor's principal value of largest size. A coupling is the size of eQVzz/h, for the isotope's tabulated quadrupole moment Q (Stone, IAEA, INDC(NDS)-0833, 2021). A site's number counts its element's sites in the structure's order."], "caution": "Some of these results are doubtful; see the notes after them.", "values": {"sites": {"La": {"Vzz_1e21_V_per_m2": 9.24, "asymmetry": 0.13, "isotope": "139La", "quadrupole_coupling_size_MHz": 46.0, "highest_NQR_line_MHz": 9.85}, "Cu1": {"Vzz_1e21_V_per_m2": -1.79, "asymmetry": 0.0, "Vzz_axis": "along c", "isotope": "63Cu", "quadrupole_coupling_size_MHz": 9.5, "highest_NQR_line_MHz": 4.75}, "Cu2": {"Vzz_1e21_V_per_m2": 5.44, "asymmetry": 0.0, "Vzz_axis": "along c", "isotope": "63Cu", "quadrupole_coupling_size_MHz": 28.9, "highest_NQR_line_MHz": 14.5}, "Zn": {"Vzz_1e21_V_per_m2": 1.11, "asymmetry": 0.25, "isotope": "67Zn", "quadrupole_coupling_size_MHz": 3.27, "highest_NQR_line_MHz": 0.97}}}, "structure": {"cell": {"a": 7.28, "c": 4.102}, "sites": [["La", "3f", 0.4189, 0, 0], ["Cu", "1a", 0, 0, 0], ["Cu", "2d", "1/3", "2/3", 0.5], ["Zn", "3g", 0.7761, 0, 0.5]], "relaxed_in": "r²SCAN", "starting_structure": "a calculated one from the Alexandria database"}, "ground_state": {"method": "r²SCAN", "program": "dft", "energy_above_hull_meV_per_atom": 38, "magnetic_order": "none"}, "notes_on_the_results": {"notes": ["By Löwdin's projections, Cu1's d orbitals hold 9.76 electrons, and dxy + dx²−y² − (dxz + dyz)/2 − dz² is −0.01, with z along the axis of Vzz; Cu2's d orbitals hold 9.69 electrons, and dxy + dx²−y² − (dxz + dyz)/2 − dz² is +0.03, with z along the axis of Vzz. These counts move charge from anions to cations, so they compare only between sites with like neighbours, and to about 0.03 electron. A positive imbalance makes Vzz more positive, but uneven p orbitals, which aren't counted, often outweigh it.", "At La and Zn, a coarser mesh of k-points may change the gradient by up to a quarter, or by 0.04 × 10²¹ V/m² where it is small.", "The remaining notes are on the crystal's structure and ground state.", "Another structure of this formula, one from Alexandria in space group Pnma, lies 31 meV per atom below the crystal."]}, "run_times": {"this_property": ["r²SCAN single point with electric field gradients (9 atoms, 2,420 k-points): 46 s on 16 vCPUs (Intel Xeon).", "r²SCAN single point with electric field gradients (9 atoms, 1,296 k-points): 1.7 min on 4 vCPUs (Intel Xeon).", "r²SCAN single point (9 atoms, 588 k-points): 77 s on 4 vCPUs (Intel Xeon).", "Together these used 24 vCPU-minutes."]}}